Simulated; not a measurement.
{"formula": "BaYPd8B2", "space_group": "P6/mmm", "property": "Bader charges", "method": {"name": "r²SCAN, with Bader's analysis of the density", "program": "our DFT code", "known_error": "In our tests on over 100 crystals, our DFT code's and VASP's mean charges of an element differed by 0.01 e in the median, and by about 0.3 e at most, in perchlorates, where our DFT code's match a calculation with all the electrons."}, "notes": ["Sites are numbered by element in the order of the structure's list, and are given only where an element's atoms differ by 0.05 e or more.", "A Bader charge is not an oxidation state: in a salt it's usually smaller, and in an alloy it also counts how the atoms share the space.", "Our own script averages the atoms' charges, and gives any maximum of the density on a bond between two like atoms of a non-metal or metalloid to those atoms.", "Electrons between the atoms, as in an electride, count as an atom's unless the density has a maximum there."], "values": {"mean_charges_e": {"Ba": 1.24, "Y": 1.86, "Pd": -0.42, "B": 0.13}, "charges_of_unlike_sites_e": {"Pd1": -0.37, "Pd2": -0.44}, "mean_basin_volumes_Å3": {"Ba": 23.5, "Y": 15.3, "Pd": 18.3, "B": 7.2}}, "structure": {"cell": {"a": 5.49, "c": 7.627}, "sites": [["Ba", "1a", 0, 0, 0], ["Y", "1b", 0, 0, 0.5], ["Pd", "2c", "1/3", "2/3", 0], ["Pd", "6i", 0.5, 0, 0.3079], ["B", "2d", "1/3", "2/3", 0.5]], "relaxed_in": "r²SCAN", "starting_structure": "a calculated one, made by putting other elements into a structure from the Materials Project or the Crystallography Open Database and relaxing it with the learned potential PET-OMat"}, "ground_state": {"method": "r²SCAN", "program": "our DFT code", "energy_above_hull_meV_per_atom": 29, "magnetic_order": "none"}, "run_times": {"this_property": ["Our DFT code, r²SCAN single point with Bader charges (12 atoms, 567 k-points): 30 s on 4 vCPUs (AMD EPYC)."]}}